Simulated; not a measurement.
{"formula": "MnF5", "space_group": "Pnma", "property": "band gap and magnetic moments under pressure", "method": {"name": "r²SCAN+U+rVV10 (U = 1.7 eV on Mn), from cells of slightly less and more volume with the shape and atoms relaxed, at 0 K", "program": "dft", "known_error": "In our tests of r²SCAN on nine mostly stiff crystals without moments, the gap's dE/d ln V was on average 1.0 eV from the measured one and its dE/dP 7 meV per GPa, though a soft crystal's error per GPa can be many times that, and those tests say nothing of a magnet's slopes."}, "notes": ["Its molecules, chains or layers are only weakly bound to one another, so the modulus, and any slope per GPa, is rough.", "The remaining notes are on the crystal's structure and ground state.", "In our tests on five chlorides and bromides, the gap in r²SCAN with a U was up to 1.5 eV too narrow. We have tested no fluoride, whose gap may be several eV too narrow.", "r²SCAN+U+rVV10 can choose the wrong magnetic order, or give one to a crystal that really has none."], "caution": "Some of these results are doubtful; see the notes after them.", "structure": {"cell": {"a": 5.25, "b": 7.877, "c": 7.502}, "sites": [["Mn", "4c", 0.264, 0.25, 0.0783], ["F", "4c", 0.0888, 0.25, 0.3047], ["F", "4c", 0.4257, 0.25, 0.8833], ["F", "4c", 0.4804, 0.25, 0.5305], ["F", "8d", 0.2273, 0.536, 0.6191]], "relaxed_in": "r²SCAN+U+rVV10 (U = 1.7 eV on Mn)", "starting_structure": "a guess, made by putting other elements into another crystal's structure, and relaxing or resizing it with learned potentials"}, "values": {"gap_slope_with_pressure_meV_per_GPa": -69.5, "gap_slope_with_log_volume_eV": 1.2, "least_direct_gap_slope_with_log_volume_eV": 1.2, "log_moment_slope_with_log_volume": 0.0, "hydrostatic_bulk_modulus_GPa": 17.3}, "ground_state": {"method": "r²SCAN+U+rVV10", "program": "dft", "energy_above_hull_meV_per_atom": 74, "band_gap_eV": 0.44, "magnetic_order": "ferromagnetic"}, "notes_on_the_results": {"notes": ["With 2% less and more volume (steps of 0.02 in ln V), and the shape and atoms relaxed, in the same magnetic order, the pressure changes by +0.38 and −0.31 GPa, which is a bulk modulus of 17.3 GPa. Each 1% of volume changes a by 0.03%, b by 0.59% and c by 0.38%.", "The r²SCAN+U+rVV10 gap changes by −23 meV when squeezed and by +25 meV when stretched, so dE/d ln V is 1.20 eV and dE/dP is −69.5 meV per GPa.", "The gap stays direct, so the least direct gap has nearly the same slope.", "The integral of the spin density's size, which is 0.44 μB per atom, changes by −0.01% when squeezed and by −0.02% when stretched, so d ln m/d ln V is 0.00. The net moment doesn't change.", "Its elastic constants didn't settle whether the structure is mechanically stable, and these results are for it with its symmetry kept.", "The remaining notes are on the crystal's structure and ground state.", "Another structure of this formula, one built by analogy with a form of CrF₅, in space group Pbcm, lies 16 meV per atom below the crystal."]}, "run_times": {"this_property": ["r²SCAN+U+rVV10 relaxation in a fixed cell, 8 runs (24 atoms, 128 k-points, spin-polarised): from 20 s (4 steps) to 1.9 min (5 steps) on 16 vCPUs, summing to 6.7 min.", "r²SCAN+U+rVV10 single point with band energies, 3 runs (24 atoms, 128 k-points, spin-polarised): from 42 s to 45 s (both of those: bands at 47 k-points) on 16 vCPUs (Intel Xeon), summing to 2.2 min.", "Together these used 2.4 vCPU-hours."]}}